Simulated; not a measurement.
{"material": "amorphous Hf₅₇Ba₄₃ oxide", "family": "amorphous high-κ oxides", "design": {"base": "Hf", "second": "Ba", "second_percent": 43, "third": null, "third_percent": 0, "fourth": null, "fourth_percent": 0, "nitrogen": 0}, "nominal_atomic_percent": {"Ba": 16.73, "Hf": 22.18, "O": 61.09}, "method": "One cell of this glass, which learned potentials quenched from the melt and DFT then relaxed. One cell's values scatter about the glass's. Springs kept the hot anions from pairing. So fast a quench leaves more disorder than a real glass has, and the composition may really crystallise or unmix. VASP then calculated the cells in r²SCAN+rVV10 at one k-point, without spin. A cell counts as relaxed if no force is over 0.15 eV/Å. A learned potential proposes how the ions follow a strain or a field, and directions in which it slides are pinned. That can leave one cell's modulus a fifth too high. The moduli are Voigt's averages, an upper bound. Neighbours are counted within 1.32 times the cation's usual distance to its three nearest anions, and their means are over the cations. The mean bond length averages each kind of bond's median. The formation energy is from the elements' crystals and molecules, whose runs had their own cutoff and k-meshes, with no correction. The electrons' responses are plain r²SCAN's. The spectrum is of independent electrons on a finer mesh, with the empty bands raised by HSE06's shift. Tauc's line is fitted where α is 30,000 to 200,000 per cm, and no gap is given where it ends well below the cells' lowest transitions. The index is at 633 nm, from ε∞ in a finite field, with that spectrum's dispersion.", "check_against_measurements": {"summary": "Against measurements on dense films and bulk glasses of oxides and oxynitrides, this method's mean error, and its root-mean-square error in a change, were: density 1% low and 5% (45 cases); Young's modulus 18% low and 21% (29 cases); index 1% high and 3% (34 cases); dielectric constant κ 3% low and 37% (76 cases); Tauc gap 13% low and 23% (31 cases, and 1 with no value). Over amorphous materials of all sorts, they were 1% high and 2% for 50 bond lengths, and 1% high and 13% for 53 coordination numbers. No formation energy or thermal conductivity was compared.", "properties": {"density": {"bar": "met", "least_change_taken_as_resolved": "12%"}, "Young's modulus": {"bar": "missed, with an error in a change of 21% (23% among films), against a bar of 11% and 64% for predicting no change", "least_change_taken_as_resolved": "26%"}, "refractive index": {"bar": "missed, with an error in a change of 4.1% among films, against a bar of 3.5% and 19% for predicting no change", "least_change_taken_as_resolved": "7%"}, "dielectric constant κ": {"bar": "missed, with an error in a change of 37% (45% among films), against a bar of 15% and 90% for predicting no change", "least_change_taken_as_resolved": "57%"}, "Tauc gap": {"bar": "missed, with an error in a change of 23%, against a bar of 9% and 39% for predicting no change", "least_change_taken_as_resolved": "26%"}, "mean bond length": {"bar": "missed, with an error in a change of 2.7% among films, against a bar of 2% and 22% for predicting no change", "least_change_taken_as_resolved": "4%"}, "mean coordination number": {"bar": "missed, with an error in a change of 13% (15% among films), against a bar of 10% and 69% for predicting no change", "least_change_taken_as_resolved": "17%"}}}, "atoms_in_the_cell": {"Ba": 16, "Hf": 22, "O": 60}, "density_g_per_cm3": 7.194, "youngs_modulus_gpa": 76.442, "mean_coordination": 6.263, "mean_bond_length_angstrom": 2.386, "formation_energy_ev_per_atom": -3.535, "bulk_modulus_gpa": 64.856, "shear_modulus_gpa": 29.32, "failures": [], "structure_from_the_learned_potential": {"cubic_cell_side_angstrom": 11.838, "positions_angstrom": {"Ba": [[7.581, 3.515, 0.704], [1.647, 7.688, 2.062], [2.122, 6.036, 9.248], [0.769, 3.148, 7.276], [4.123, 0.359, 7.033], [11.724, 9.842, 10.664], [10.529, 3.349, 3.912], [8.103, 1.836, 7.01], [3.422, 3.203, 4.259], [0.913, 11.788, 3.231], [5.232, 5.888, 6.963], [11.773, 3.805, 0.263], [8.747, 5.466, 8.296], [3.919, 9.697, 9.911], [6.743, 8.713, 4.514], [10.745, 7.824, 5.472]], "Hf": [[1.827, 5.99, 5.744], [10.372, 1.67, 9.682], [5.62, 6.31, 10.437], [9.427, 10.573, 8.195], [4.532, 11.405, 3.517], [1.844, 1.163, 10.323], [0.579, 11.218, 7.086], [5.086, 8.449, 1.133], [7.173, 1.46, 3.545], [7.169, 11.023, 1.454], [3.286, 4.726, 0.592], [4.882, 3.112, 9.57], [2.949, 9.06, 5.248], [7.706, 5.124, 4.709], [4.176, 1.621, 0.96], [10.186, 9.342, 1.951], [10.128, 0.694, 0.967], [5.246, 5.655, 2.701], [7.986, 8.477, 11.248], [6.579, 0.412, 9.861], [9.388, 11.072, 4.59], [9.341, 6.394, 2.208]], "O": [[2.184, 10.005, 6.773], [8.528, 0.369, 9.308], [8.563, 10.522, 6.444], [9.807, 4.721, 1.452], [5.559, 4.909, 4.513], [10.763, 0.402, 8.051], [7.515, 6.68, 5.964], [11.26, 10.908, 5.396], [0.14, 9.759, 1.335], [5.071, 6.188, 0.613], [2.561, 2.855, 0.324], [3.21, 5.312, 2.559], [10.272, 11.323, 2.744], [1.363, 7.797, 4.715], [5.236, 10.223, 2.106], [7.656, 3.37, 3.403], [5.46, 1.192, 4.673], [4.889, 3.555, 1.599], [7.385, 11.155, 3.586], [5.646, 11.05, 8.734], [7.241, 8.947, 1.348], [5.776, 0.815, 2.021], [7.688, 6.607, 10.514], [4.706, 10.253, 5.237], [8.234, 1.078, 1.694], [0.489, 6.178, 7.129], [6.43, 11.128, 11.457], [4.83, 7.567, 2.958], [9.144, 10.575, 0.531], [8.428, 4.049, 6.153], [3.127, 2.205, 9.12], [1.086, 4.418, 4.771], [3.28, 1.037, 2.719], [9.54, 2.16, 11.439], [10.937, 7.532, 2.675], [11.159, 9.653, 7.948], [5.913, 8.335, 11.051], [1.487, 0.964, 6.241], [7.313, 6.088, 2.637], [9.785, 3.182, 8.616], [3.224, 0.351, 11.528], [3.564, 7.285, 5.89], [5.947, 1.89, 8.416], [4.402, 7.142, 9.149], [1.683, 5.708, 0.021], [6.219, 4.684, 9.206], [5.588, 2.014, 11.064], [9.249, 9.173, 3.823], [9.501, 7.812, 0.585], [2.926, 4.71, 6.937], [8.879, 9.323, 9.663], [1.576, 11.497, 9.083], [11.554, 0.427, 11.191], [11.33, 1.887, 1.962], [8.89, 1.211, 4.676], [0.397, 2.565, 9.807], [4.046, 4.757, 10.525], [3.355, 8.696, 0.326], [2.808, 10.192, 3.548], [9.553, 5.728, 4.116]]}}, "structure_relaxed_by_dft": {"cubic_cell_side_angstrom": 11.781, "positions_angstrom": {"Ba": [[7.534, 3.513, 0.675], [1.656, 7.652, 2.087], [2.086, 6.059, 9.222], [0.766, 3.14, 7.254], [4.098, 0.37, 6.988], [11.752, 9.716, 10.589], [10.465, 3.329, 3.902], [8.073, 1.833, 6.969], [3.392, 3.175, 4.281], [0.905, 11.751, 3.229], [5.22, 5.849, 6.952], [11.697, 3.805, 0.265], [8.741, 5.483, 8.242], [3.869, 9.648, 9.827], [6.696, 8.662, 4.514], [10.668, 7.796, 5.483]], "Hf": [[1.815, 5.975, 5.731], [10.321, 1.653, 9.628], [5.602, 6.286, 10.394], [9.391, 10.514, 8.149], [4.503, 11.352, 3.5], [1.837, 1.172, 10.286], [0.586, 11.161, 7.043], [5.052, 8.409, 1.12], [7.139, 1.457, 3.529], [7.134, 10.967, 1.453], [3.259, 4.7, 0.594], [4.863, 3.104, 9.514], [2.947, 9.014, 5.229], [7.669, 5.11, 4.685], [4.147, 1.613, 0.953], [10.163, 9.288, 1.94], [10.078, 0.671, 0.936], [5.194, 5.638, 2.707], [7.944, 8.471, 11.2], [6.541, 0.411, 9.804], [9.331, 10.998, 4.558], [9.277, 6.391, 2.205]], "O": [[2.201, 9.951, 6.773], [8.491, 0.364, 9.251], [8.516, 10.429, 6.403], [9.724, 4.708, 1.448], [5.529, 4.886, 4.517], [10.714, 0.401, 7.975], [7.506, 6.658, 5.968], [11.211, 10.809, 5.354], [0.168, 9.742, 1.314], [5.049, 6.164, 0.629], [2.532, 2.826, 0.286], [3.164, 5.286, 2.564], [10.211, 11.264, 2.723], [1.342, 7.769, 4.73], [5.2, 10.185, 2.074], [7.623, 3.369, 3.382], [5.427, 1.203, 4.661], [4.845, 3.541, 1.586], [7.328, 11.098, 3.582], [5.624, 10.98, 8.671], [7.192, 8.879, 1.36], [5.745, 0.815, 2.012], [7.671, 6.57, 10.51], [4.689, 10.205, 5.219], [8.19, 1.071, 1.686], [0.459, 6.151, 7.126], [6.431, 11.033, 11.381], [4.751, 7.551, 2.959], [9.089, 10.505, 0.521], [8.423, 4.035, 6.116], [3.11, 2.195, 9.065], [1.075, 4.403, 4.763], [3.256, 1.044, 2.71], [9.479, 2.149, 11.378], [10.911, 7.497, 2.665], [11.132, 9.593, 7.909], [5.879, 8.301, 10.98], [1.488, 0.953, 6.155], [7.258, 6.09, 2.659], [9.765, 3.178, 8.557], [3.225, 0.319, 11.462], [3.57, 7.238, 5.857], [5.923, 1.885, 8.355], [4.377, 7.105, 9.096], [1.668, 5.711, 0.023], [6.221, 4.659, 9.179], [5.556, 1.985, 11.009], [9.18, 9.103, 3.788], [9.47, 7.781, 0.576], [2.909, 4.691, 6.931], [8.882, 9.247, 9.605], [1.575, 11.461, 9.015], [11.471, 0.384, 11.089], [11.288, 1.872, 1.919], [8.865, 1.201, 4.647], [0.391, 2.57, 9.779], [4.039, 4.742, 10.483], [3.314, 8.645, 0.306], [2.792, 10.139, 3.532], [9.516, 5.714, 4.099]]}}, "run_times": ["melt and quench on the learned potential PET-MAD-S 1.6 (with VASP's single points, to correct its pressure), 6 runs (98 to 100 atoms): 6,244 to 13,616 s each on 4 vCPUs (AMD EPYC, Intel Xeon).", "r²SCAN+rVV10 relaxation in VASP, 6 runs (98 to 100 atoms): 515 to 1,794 s each on 16 vCPUs (AMD EPYC).", "r²SCAN response to a field in VASP, 4 runs (98 to 100 atoms): 1,176 to 2,937 s each on 16 vCPUs (AMD EPYC, Intel Xeon).", "r²SCAN+rVV10 force constants in VASP, 4 runs (98 to 100 atoms): 730 to 902 s each on 16 vCPUs (AMD EPYC, Intel Xeon).", "r²SCAN+rVV10 elastic constants in VASP, 5 runs (98 to 100 atoms): 1,312 to 3,896 s each on 16 vCPUs (AMD EPYC, Intel Xeon).", "HSE06 levels in VASP, 4 runs (98 to 100 atoms): 269 to 463 s each on 16 vCPUs (AMD EPYC, Intel Xeon).", "r²SCAN optical spectrum in VASP, 4 runs (98 to 100 atoms): 933 to 1,722 s each on 16 vCPUs (AMD EPYC).", "r²SCAN+rVV10 elastic constants in VASP, with no result: 2,004 s on 16 vCPUs (AMD EPYC)."]}